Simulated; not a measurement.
{"formula": "COS", "space_group": "R3m", "property": "infrared spectrum", "method": {"name": "r²SCAN+rVV10, from the harmonic vibrations at Γ and the Born charges, with the response to a field in r²SCAN", "program": "dft", "known_error": "In our tests of r²SCAN on 200 measured infrared and Raman lines of 41 crystals, half of the frequencies were within 1.6% and nine in ten within 7%, soft ones worst, but no intensity was compared with a measurement."}, "notes": ["By symmetry, the optical modes are 2A1 + 2E, seen in both Raman and infrared spectra.", "The lines are at their harmonic, transverse frequencies. Stability away from Γ wasn't calculated. Intensities are areas, averaged over directions and for a mole of the formula as it's written. A relative one has the largest as 100. Brackets give the direction of the field that is absorbed. Only the main shares of the kinetic energy are given.", "The remaining notes are on the crystal's structure and ground state.", "In a crystal of molecules, the gap in r²SCAN+rVV10 was typically 35 to 45% narrower than by G₀W₀ in our tests."], "structure": {"cell": {"a": 6.016, "c": 5.821}, "sites": [["C", "3a", 0, 0, 0], ["O", "3a", 0, 0, 0.1992], ["S", "3a", 0, 0, 0.7324]], "relaxed_in": "r²SCAN+rVV10", "starting_structure": "a calculated one from the Materials Project"}, "values": {"infrared_active_lines": 4, "strongest_line_cm-1": 2046, "its_intensity_km_per_mol": 1488, "total_intensity_km_per_mol": 1509, "highest_polar_longitudinal_frequency_cm-1": 2135, "lines": [{"frequency_cm-1": 109, "symmetry": "E (⊥ c)", "relative_intensity": 0, "raman_active": true, "kinetic_energy": "O 56%, S 41%", "motion": "turns COS groups"}, {"frequency_cm-1": 521, "symmetry": "E (⊥ c)", "relative_intensity": 0, "raman_active": true, "kinetic_energy": "C 77%, O 18%", "motion": "bends COS groups"}, {"frequency_cm-1": 889, "symmetry": "A1 (∥ c)", "relative_intensity": 0, "raman_active": true, "kinetic_energy": "S 45%, O 42%", "motion": "stretches C–S"}, {"frequency_cm-1": 2046, "symmetry": "A1 (∥ c)", "relative_intensity": 100, "raman_active": true, "kinetic_energy": "C 68%, O 31%", "motion": "stretches C–O"}]}, "ground_state": {"method": "r²SCAN+rVV10", "program": "dft", "energy_above_hull_meV_per_atom": 162, "magnetic_order": "none"}, "notes_on_the_results": {"notes": ["The Born charges, as means over directions and each element's atoms, are 1.34 for C, −1.02 for O and −0.32 for S."]}, "run_times": {"this_property": ["r²SCAN+rVV10 finite-difference Γ-point phonons with their ground state (3 atoms, 160 k-points): 89 s on 4 vCPUs (AMD EPYC).", "r²SCAN DFPT permittivity and Born charges with their ground state (3 atoms, 160 k-points, 160-point k-mesh for the field's response in a reduced basis): 39 s on 4 vCPUs (AMD EPYC).", "Together these used 8.5 vCPU-minutes."]}}